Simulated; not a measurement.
{"formula": "Er2Ti2O7", "space_group": "Fd-3m", "property": "refractive index and optical absorption", "method": {"name": "r²SCAN by independent particles, moved to HSE06's gap, without excitons, local fields, phonons or spin–orbit coupling", "program": "our DFT code"}, "notes": ["The 4f electrons of Er are held in the core, so every transition from or to them is missing, and the real crystal can absorb light below these onsets.", "The onsets share the error of HSE06's gap. In our tests on 35 oxides of early transition metals to which it gave over 4 eV, HSE06's gap was always wider than the measured one, mostly an edge of absorption, by 1.0 eV on average.", "The remaining notes are on the crystal's structure and ground state.", "Er is calculated as trivalent, with its 4f electrons held in the core, so their moment and levels are left out. Its PAW file is pslibrary's, regenerated with an added f projector that was set by agreement with VASP.", "The gap in r²SCAN is usually too narrow, but the 4f levels that are left out, above all Pr's and Tb's, can really lie inside a wide gap, and make the real one narrower still."], "caution": "The crystal's structure or ground state is in some doubt; see the notes after the results.", "structure": {"origin_choice": 2, "cell": {"a": 10.027}, "sites": [["Er", "16c", 0, 0, 0], ["Ti", "16d", 0.5, 0.5, 0.5], ["O", "8a", 0.125, 0.125, 0.125], ["O", "48f", 0.4185, 0.125, 0.125]], "relaxed_in": "r²SCAN", "starting_structure": "a calculated one from the Materials Project"}, "values": {"refractive_index_at_long_wavelengths": 2.18, "electronic_permittivity": 4.76, "refractive_index_at_589_nm": 2.25, "abbe_number": 25, "onset_of_direct_absorption_at_1_per_μm_eV": 4.5, "onset_above_band_gap_eV": 0.02, "onset_of_direct_absorption_at_10_per_μm_eV": 4.73, "direct_absorption_at_589_nm_per_μm": 0, "efficiency_of_an_ideal_solar_cell_0.5_μm_thick_by_direct_absorption_percent": 0.0}, "ground_state": {"method": "r²SCAN", "program": "our DFT code", "energy_above_hull_meV_per_atom": 0, "magnetic_order_without_4f_moments": "none"}, "notes_on_the_results": {"notes": ["Every transition is moved up by 1.22 eV, which makes the least direct gap 4.49 eV, as in HSE06. That is also its band gap, to within 0.02 eV.", "The transition across r²SCAN's least direct gap, at Γ, is allowed: its Kane energy 2|p|²/m is 1.22 eV, as a mean over polarisations. Several states lie at each end, and the Kane energy is summed over those at one end.", "Up to 11 eV, the mean ε₂, smoothed, has peaks of 6.2 at 5.9 eV, 6.5 at 8.3 eV and 5.5 at 10.2 eV.", "The remaining notes are on the crystal's structure and ground state.", "Learned potentials relaxed some other structures of this formula and put them higher, and DFT didn't calculate them, so one may still be lower."], "on_the_method": {"known_error": "We have no test with 4f electrons held in the core, and in our tests on 54 other crystals with direct gaps over 1.2 eV, it missed the refractive index measured below the gap by 3% on average."}}, "run_times": {"this_property": ["Our DFT code, HSE06 single point with band energies (22 atoms, 3×3×3 k-mesh, bands at 5 k-points): 1.7 min on 16 vCPUs (AMD EPYC).", "Our DFT code, r²SCAN single point with independent-particle optics, 2 runs (22 atoms, 4×4×4 k-mesh): 16 s (1 k-point for the optics, 73 empty bands) and 2.5 min (99 empty bands) on 4 vCPUs (AMD EPYC).", "Together these used 38 vCPU-minutes."]}}